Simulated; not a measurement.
{"formula": "Ba4Ag2Mn2O2(AsO3)(AsO4)3", "space_group": "P1", "property": "relaxed structure and formation energy", "method": {"name": "r²SCAN+U (U = 1.7 eV on Mn)", "program": "dft", "known_error": "On oxides and halides with a U in our tests, it missed measured formation enthalpies by 0.03 eV per atom and volumes by 1% on average. Its competing phases and elements may have used any of our builds. Put on one zero, their energies agreed within 0.13 meV per atom in nine of ten, but about one magnetic run in fifty ended in another state."}, "notes": ["The hull is built from a list of measured and predicted phases of these elements, in the same method. Most of those were relaxed by a learned potential and then loosely by DFT, which in a few left the potential's cell as it was.", "The energies of the metals with a U, and of O₂, F₂ and Cl₂, each have a shift that is fitted to measured formation enthalpies.", "A label such as Ag1 counts that element's sites, in the structure's order.", "In our tests on oxides, the gap in r²SCAN with a U missed measured ones by 0.5 eV on average, and was about as often too wide as too narrow.", "r²SCAN+U can choose the wrong magnetic order, or give one to a crystal that really has none."], "caution": "Some of these results are doubtful; see the notes after them.", "structure": {"cell": {"a": 5.875, "b": 8.748, "c": 9.558, "alpha": 63.96, "beta": 90.03, "gamma": 90.14}, "sites": [["Ag", "1a", 0, 0, 0], ["Ag", "1a", 0.5252, 0.6663, 1.0021], ["Ba", "1a", 0.5455, 0.0705, 0.7359], ["Ba", "1a", 0.5332, 0.6147, 0.594], ["Ba", "1a", 0.9908, 0.0513, 0.3957], ["Ba", "1a", 1.0261, 0.5991, 0.2656], ["Mn", "1a", 0.2552, 0.3377, -0.002], ["Mn", "1a", 0.7586, 0.338, 0.9987], ["As", "1a", 0.0244, 0.7475, 0.8083], ["As", "1a", 0.5035, 0.3182, 0.3269], ["As", "1a", 0.4904, 0.9301, 0.1928], ["As", "1a", 1.0175, 0.3401, 0.679], ["O", "1a", -0.0925, 0.7892, 0.9587], ["O", "1a", 0.2558, 0.2934, 0.7916], ["O", "1a", 0.2667, 0.3639, 0.2125], ["O", "1a", 0.2803, 0.8548, 0.3254], ["O", "1a", 0.503, 0.1088, 0.4493], ["O", "1a", 0.5062, 0.48, 0.914], ["O", "1a", 0.4976, 0.4396, 0.4236], ["O", "1a", 0.5069, 0.1489, 0.1005], ["O", "1a", 0.4202, 0.8771, 0.0464], ["O", "1a", 0.7373, 0.8475, 0.2834], ["O", "1a", 0.7448, 0.3657, 0.2162], ["O", "1a", 0.774, 0.303, 0.7883], ["O", "1a", 0.7961, 0.8121, 0.6808], ["O", "1a", 1.004, 0.5192, 0.9073], ["O", "1a", 1.0068, 0.1923, 0.0808], ["O", "1a", 1.0189, 0.5482, 0.5555], ["O", "1a", 1.002, 0.2113, 0.5897]], "relaxed_in": "r²SCAN+U (U = 1.7 eV on Mn)", "before_relaxation": {"source": "a calculated one from the Materials Project", "space_group": "P1", "cell": {"a": 5.993, "b": 8.887, "c": 9.629, "alpha": 64.77, "beta": 89.67, "gamma": 89.74}, "sites": [["Ag", "1a", 0, 0, 0], ["Ag", "1a", 0.4954, 0.6682, 0.9979], ["Ba", "1a", 0.5108, 0.0787, 0.7324], ["Ba", "1a", 0.5141, 0.6174, 0.5978], ["Ba", "1a", 0.9861, 0.0546, 0.3953], ["Ba", "1a", 0.9946, 0.598, 0.2678], ["Mn", "1a", 0.2416, 0.3354, 0.0007], ["Mn", "1a", 0.7454, 0.3372, 1], ["As", "1a", 0.026, 0.7391, 0.7962], ["As", "1a", 0.4932, 0.3236, 0.324], ["As", "1a", 0.506, 0.931, 0.1945], ["As", "1a", 0.9994, 0.3418, 0.6808], ["O", "1a", 0.0487, 0.7864, 0.959], ["O", "1a", 0.2389, 0.2968, 0.7934], ["O", "1a", 0.2539, 0.3695, 0.2109], ["O", "1a", 0.2688, 0.8497, 0.2996], ["O", "1a", 0.4907, 0.1151, 0.4451], ["O", "1a", 0.4913, 0.4775, 0.916], ["O", "1a", 0.4951, 0.447, 0.4207], ["O", "1a", 0.499, 0.1495, 0.1046], ["O", "1a", 0.5463, 0.8831, 0.0394], ["O", "1a", 0.7281, 0.8516, 0.3168], ["O", "1a", 0.7362, 0.3672, 0.2139], ["O", "1a", 0.7549, 0.2976, 0.7903], ["O", "1a", 0.7637, 0.8155, 0.7121], ["O", "1a", 0.9889, 0.5144, 0.9067], ["O", "1a", 0.9931, 0.1905, 0.0829], ["O", "1a", 0.9965, 0.5505, 0.5616], ["O", "1a", 0.9999, 0.2181, 0.5844]]}}, "values": {"formation_energy_eV_per_atom": -2.102, "energy_above_hull_meV_per_atom": 47, "band_gap_eV": 1.3, "gap_is_direct": false, "least_direct_gap_eV": 1.47, "density_g_per_cm3": 5.44, "volume_Å3_per_atom": 15.22, "magnetic_order": "ferromagnetic", "kind_of_order_is_decided_in_this_method": false, "net_moment_μB_per_formula_unit": 8.0, "dimensions_of_bonding": 3, "is_polar": true, "nearest_neighbours_Å": {"As–O": 1.68, "Mn–O": 1.87, "Ag–O": 2.12, "Ba–O": 2.61}, "neighbours": {"Ag1": "6 O (2 at 2.12 to 2.14 and 4 at 2.65 to 2.88 Å, the nearest two 164° apart) [1 more O at 3.25 Å]", "Ag2": "5 O (2 at 2.14 to 2.16, 1 at 2.44 and 2 at 2.84 to 2.94 Å, the nearest two 158° apart) [1 more O at 3.19 Å]", "Ba1": "9 O at 2.62 to 3.49 Å and 1 Ag at 3.33 Å [1 more O at 3.84 Å]", "Ba2": "9 O at 2.69 to 3.13 Å", "Ba3": "9 O at 2.71 to 3.13 Å", "Ba4": "10 O at 2.61 to 3.46 Å and 1 Ag at 3.31 Å [1 more O at 3.79 Å]", "Mn1 and Mn2": "6 O at 1.87 to 2.20 Å [MnO₆ octahedron, uneven bonds, angles 83 to 98°]", "As1": "3 O (1 at 1.73, 1 at 1.77 and 1 at 1.80 Å) [AsO₃ trigonal pyramid]", "As2, As3 and As4": "4 O at 1.68 to 1.72 Å [AsO₄ tetrahedron, angles 104 to 115°]", "O1 and O9": "1 As at 1.71 to 1.77 Å, 2 Ag (1 at 2.12 to 2.16 and 1 at 2.44 to 2.65 Å) and 2 Ba (1 at 2.75 to 2.79 and 1 at 3.25 to 3.34 Å)", "O2, O3, O11 and O12": "1 As at 1.70 to 1.72 Å, 1 Mn at 2.16 to 2.20 Å (As–O–Mn 119 to 123°), 2 Ba at 2.66 to 3.07 Å and 1 Ag at 2.84 to 2.94 Å", "O4 and O13": "1 As at 1.68 to 1.73 Å and 3 Ba at 2.70 to 2.94 Å", "O5 and O16": "1 As at 1.68 to 1.69 Å and 3 Ba (1 at 2.61 to 2.62 and 2 at 2.97 to 3.13 Å)", "O6 and O15": "2 Mn at 1.87 to 1.88 Å (103 to 104° apart), 1 Ag at 2.14 Å and 1 Ba at 2.71 to 2.76 Å", "O7": "1 As at 1.69 Å and 4 Ba (1 at 2.69 and 3 at 3.17 to 3.46 Å)", "O8 and O14": "1 As at 1.72 to 1.80 Å and 2 Mn at 2.03 to 2.11 Å", "O10": "1 As at 1.68 Å, 3 Ba (1 at 2.82, 1 at 2.87 and 1 at 3.01 Å) and 1 Ag at 2.88 Å", "O17": "1 As at 1.69 Å and 4 Ba (2 at 2.77 to 3.02 and 2 at 3.45 to 3.49 Å)"}, "shortest_distances_of_other_pairs_Å": {"Mn–Mn": 2.92, "Ag–Mn": 3.2, "Ag–As": 3.2, "Ba–As": 3.52, "Ba–Mn": 3.77}, "lowest_mixture_of_other_formulas": [{"formula": "Ba2As2O7", "space_group": "P-1", "share_of_atoms": 0.379, "formation_energy_eV_per_atom": -2.374, "structure_is_from": "the Materials Project"}, {"formula": "Ba3(AsO4)2", "space_group": "R-3m", "share_of_atoms": 0.299, "formation_energy_eV_per_atom": -2.615, "structure_is_from": "the Materials Project"}, {"formula": "Mn2O(AsO4)", "space_group": "Pnnm", "share_of_atoms": 0.184, "formation_energy_eV_per_atom": -1.841, "structure_is_from": "the Materials Project"}, {"formula": "AgMnO2", "space_group": "C2/m", "share_of_atoms": 0.092, "formation_energy_eV_per_atom": -1.402, "structure_is_from": "the Materials Project"}, {"formula": "Ag", "share_of_atoms": 0.046}], "energy_above_that_mixture_meV_per_atom": 47}, "notes_on_the_results": {"notes": ["DFT reaches this structure both by itself and after a learned potential has taken the relaxation's first steps. No distortion of lower symmetry was looked for, except any that an order of spins or orbitals brings, so the crystal may be unstable against one.", "The crystal's relaxation moved far from the starting structure.", "Through its 6 O, Ag1 shares a face with 1 Ba, edges with 3 Ba, 2 Mn and 1 As, and corners with 2 Ag (Ag–O–Ag 124°), 3 Ba and 3 As. Through its 5 O, Ag2 shares edges with 3 Ba, 2 Mn and 1 As, and corners with 2 Ag (Ag–O–Ag 124°), 3 Ba and 2 As. Through its 9 to 10 O, each Ba shares faces with 0 to 1 Ag and 2 to 3 Ba, edges with 0 to 3 Ag, 1 to 3 Ba, 0 to 2 Mn and 2 to 4 As, and corners with 0 to 4 Ag, 3 to 5 Ba, 0 to 2 Mn and 1 to 4 As. Through its 6 O, each Mn shares edges with 2 Ag, 2 Ba and 2 Mn, and corners with 2 Ba and 4 As. Through its 3 O, As1 shares an edge with 1 Ba, and corners with 2 Ag, 3 Ba and 2 Mn. Through their 4 O, As2 and As4 each share edges with 1 Ag and 5 Ba, and corners with 1 Ba and 2 Mn. Through its 4 O, As3 shares edges with 2 Ba, and corners with 3 Ag, 4 Ba and 2 Mn.", "The formation energy is relative to fcc Ag, bcc Ba, Mn's fitted energy, black As (not its usual form) and O₂'s fitted energy.", "No other structure of this formula was found to lie lower.", "The magnetic order is undecided, since the lowest states are too close to rank with confidence.", "The gap depends on the order: in r²SCAN+U and on the same k-points, another state, with opposed spins and no net moment, has a gap that is 0.07 eV wider.", "Occupations of the d shells' natural orbitals, out of 1 for each spin, with U = 1.7 eV on Mn: Mn1, majority 1.00 × 2, 0.99 × 2, 0.46 and minority 0.24, 0.13, 0.09, 0.08, 0.05; Mn2, majority 1.00 × 2, 0.99 × 2, 0.47 and minority 0.24, 0.13, 0.09, 0.08, 0.05.", "The electrons with a U may settle in several states, and this is the lowest that a search found in this cell.", "The band gap is indirect, from the zone-boundary point k = (0, 0, 0.5) to the zone-boundary point k = (0.5, −0.5, 0). Both edges of the gap belong to the majority spin. The least direct gap within one spin lies at Γ. Here k is in the reciprocal axes of the conventional cell."]}, "run_times": {"relaxation_and_ground_state": ["The learned potential PET-OMat, first guess at the structure, which DFT may not use (29 atoms): 16 s on 4 vCPUs (AMD EPYC).", "r²SCAN+U single point, 31 runs (spin-polarised): from 12 s (29 atoms, 12 k-points, light settings) to 2.3 min (58 atoms, 48 k-points) on 16 vCPUs (AMD EPYC), summing to 23 min.", "r²SCAN+U search for the lowest filling of the orbitals, 3 runs (29 atoms, 8 k-points, spin-polarised, light settings): 49 to 60 s each on 4 vCPUs (AMD EPYC), summing to 2.7 min.", "r²SCAN+U relaxation, 3 runs (spin-polarised): from 73 s (29 atoms, 24 k-points, 10 steps) to 98 s (58 atoms, 12 k-points, 7 steps) on 16 vCPUs (AMD EPYC), summing to 4.1 min.", "r²SCAN+U single point with band energies, 2 runs (29 atoms, 96 k-points, spin-polarised): 91 s (bands at 36 k-points) and 2.2 min (bands at 116 k-points) on 16 vCPUs (AMD EPYC).", "Together these used 8.4 vCPU-hours."]}}